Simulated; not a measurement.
{"material": "bilayer CaCl₂O₄", "family": "bilayers of layered halides, oxides and other crystals", "design": {"layer": "CaCl2O4"}, "joint": "bilayer CaCl₂O₄", "method": "Two layers in vacuum, at 0 K, with their atoms and lattice relaxed in r²SCAN+rVV10 (PAW, 500 eV, and 700 eV for the lattice). They are also pressed up to 1.2 Å closer and relaxed again, and the lower minimum is kept. Stiffnesses are those between the layers' centres of mass, with each plane of atoms free to move as a whole, and that for shear is the mean of two directions. The parted layers keep the joint's lattice. Where a crystal has two unlike gaps that alternate, only one is calculated. Band gaps are found on a k-mesh, where any spin–orbit shift is r²SCAN's, and any shift to HSE06 is interpolated from a mesh that may be coarser. Energies and forces have no spin–orbit coupling or dipole correction. No other stacking, magnetic order or charge-density wave is sought.", "check_against_measurements": {"summary": "The gap was compared with those of 43 bulk crystals (Crystallography Open Database), 36 of them with halogens outermost. On the 40 that gave a value it was 0.02 Å too wide on average, and 0.11 Å off in a change between two of them, against 1.0 Å for predicting none. Only three had gaps under 2 Å, which came out about 0.16 Å too narrow, and without them the error is 0.09 Å against 0.46. All but one had at most 8 atoms in a layer's cell, as only half of the list does. The comparison leaves out hydroxides, which are unchecked, and five layers with pnictogens outermost that had been compared earlier, one of which was 1.1 Å wider than its bulk crystal. The stiffnesses were compared with 13 crystals' each, nearly all from a bulk crystal's elastic constants or vibrations, which needn't be a bilayer's. A change in the shear stiffness was off by a factor of 2.3, against 2.7 for predicting none, and one in the normal stiffness by a factor of 2.6, which is no better than predicting none. Without that same pnictogen the factors are 1.5 and 1.9. The work of separation is unchecked.", "properties": {"gap between the layers": {"bar": "met", "least_change_taken_as_resolved": "0.35 Å"}}, "failed": {"normal stiffness": "an error in a change of 0.96 in the logarithm, against a bar of 0.25 and 0.88 for predicting no change"}}, "start": "The layers began as they lie in a measured crystal, of space group 68 (the Crystallography Open Database's entry 2207379; Smolentsev and Naumov, Acta Crystallographica E, 2005). Their gap began at 2.07 Å. Once relaxed, they were pressed 1.1 Å closer and relaxed again, which led to the same energy, within 0.002 J/m².", "spins": "The calculation has no spin polarisation.", "k_mesh": [10, 10], "values": {"normal_stiffness_GPa_per_nm": 67.7, "breathing_mode_per_cm": 46.0, "breathing_mode_share_of_rigid_motion": 0.99, "shear_stiffness_GPa_per_nm": 38.9, "shear_modes_per_cm": [29.3, 39.5], "gap_between_outermost_nuclei_angstrom": 1.85, "nearest_atoms": "Cl–Cl", "nearest_distance_angstrom": 3.39, "work_of_separation_J_per_m2": 0.332, "rigid_pull_angstrom_and_J_per_m2": [[-0.3585, 0.0683], [-0.1785, 0.0141], [0.0015, 0.0], [0.1815, 0.0101], [0.3615, 0.0335], [0.5415, 0.0631], [0.7215, 0.0944], [0.9015, 0.1247], [1.0815, 0.1527]], "one_layer_as_it_lies_in_the_joint": {"method": "HSE06 plus r²SCAN's spin–orbit shift", "band_gap_eV": 4.79}, "bilayer": {"method": "HSE06 plus r²SCAN's spin–orbit shift", "band_gap_eV": 4.47}}, "structure_before_relaxing": {"lattice_angstrom": [[5.74, 0.0, 0.0], [0.0, 5.743, 0.0], [0.0, 0.0, 25.92]], "symbols": ["Ca", "O", "Ca", "O", "O", "O", "O", "O", "O", "O", "Cl", "Cl", "Cl", "Cl", "Ca", "O", "Ca", "O", "O", "O", "O", "O", "O", "O", "Cl", "Cl", "Cl", "Cl"], "positions_angstrom": [[0.0, 2.872, 9.81], [0.938, 0.955, 8.544], [2.87, 0.0, 9.81], [1.932, 3.827, 8.544], [0.938, 4.788, 11.076], [1.932, 1.916, 11.076], [4.802, 0.955, 11.076], [3.808, 3.827, 11.076], [4.802, 4.788, 8.544], [3.808, 1.916, 8.544], [0.0, 0.0, 7.697], [2.87, 2.872, 7.697], [0.0, 0.0, 11.923], [2.87, 2.872, 11.923], [0.0, 0.0, 16.11], [0.938, 3.827, 14.844], [2.87, 2.872, 16.11], [1.932, 0.955, 14.844], [0.938, 1.916, 17.376], [1.932, 4.788, 17.376], [4.802, 3.827, 17.376], [3.808, 0.955, 17.376], [4.802, 1.916, 14.844], [3.808, 4.788, 14.844], [0.0, 2.872, 13.997], [2.87, 0.0, 13.997], [0.0, 2.872, 18.223], [2.87, 0.0, 18.223]], "layer": [0, 0, 0, 0, 0, 0, 0, 0, 0, 0, 0, 0, 0, 0, 1, 1, 1, 1, 1, 1, 1, 1, 1, 1, 1, 1, 1, 1]}, "structure": {"lattice_angstrom": [[5.6797, 0.0, 0.0], [0.0, 5.6988, 0.0], [0.0, 0.0, 25.92]], "symbols": ["Ca", "O", "Ca", "O", "O", "O", "O", "O", "O", "O", "Cl", "Cl", "Cl", "Cl", "Ca", "O", "Ca", "O", "O", "O", "O", "O", "O", "O", "Cl", "Cl", "Cl", "Cl"], "positions_angstrom": [[0.0, 2.849, 9.921], [0.911, 0.913, 8.71], [2.84, 0.0, 9.921], [1.929, 3.762, 8.71], [0.902, 4.775, 11.138], [1.938, 1.926, 11.138], [4.777, 0.924, 11.138], [3.742, 3.773, 11.138], [4.769, 4.786, 8.71], [3.751, 1.937, 8.71], [0.0, 0.0, 7.815], [2.84, 2.849, 7.815], [0.0, 0.0, 12.034], [2.84, 2.849, 12.034], [0.0, 0.0, 15.997], [0.902, 3.773, 14.781], [2.84, 2.849, 15.997], [1.938, 0.924, 14.781], [0.911, 1.937, 17.208], [1.929, 4.786, 17.208], [4.769, 3.762, 17.208], [3.751, 0.913, 17.208], [4.777, 1.926, 14.781], [3.742, 4.775, 14.781], [0.0, 2.849, 13.884], [2.84, 0.0, 13.884], [0.0, 2.849, 18.104], [2.84, 0.0, 18.104]], "layer": [0, 0, 0, 0, 0, 0, 0, 0, 0, 0, 0, 0, 0, 0, 1, 1, 1, 1, 1, 1, 1, 1, 1, 1, 1, 1, 1, 1]}, "run_times": ["r²SCAN+rVV10 relaxation of the lattice in the DFT code, 2 runs (28 atoms): 225 to 403 s each on 16 vCPUs (AMD EPYC).", "r²SCAN+rVV10 relaxation, 3 runs (14 to 28 atoms): 20 to 75 s each on 16 vCPUs (AMD EPYC).", "r²SCAN+rVV10 single points, 13 runs (28 atoms): 21 to 430 s each on 16 vCPUs (AMD EPYC, Intel Xeon).", "r²SCAN+rVV10 band edges, 4 runs (14 to 28 atoms): 6 to 18 s each on 16 vCPUs (AMD EPYC).", "r²SCAN spin–orbit band edges, 2 runs (14 to 28 atoms): 37 to 60 s each on 60 vCPUs (AMD EPYC).", "HSE06 band edges, 2 runs (14 to 28 atoms): 32 to 81 s each on 16 vCPUs (AMD EPYC)."]}